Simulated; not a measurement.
{"formula": "Nb", "space_group": "Im-3m", "property": "relaxed structure and ground state", "method": {"name": "r²SCAN0", "program": "dft", "in_general": "The crystal is relaxed with density functional theory in a plane-wave PAW code, using r²SCAN0, a hybrid of r²SCAN with a quarter of exact exchange, with spin. DFT starts from a learned potential's guess (PET-MAD or PET-OMat) where that lies near the starting structure, and from the starting structure too where the guess goes far. A few collinear magnetic orders are tried wherever a moment survives, and the relaxation keeps the starting symmetry unless such an order lowers it. All this is at 0 K, for perfectly ordered crystals, without zero-point energy, spin–orbit coupling, a Hubbard U or long-range dispersion forces. Here r²SCAN relaxes each crystal first and searches its magnetic orders. r²SCAN0 then relaxes it again on a coarser k-mesh, and its energy is corrected to the usual mesh by the change that r²SCAN shows between the two. In HSE06, where we tested it, that leaves an error of about 2 meV per atom in an insulator, and up to 20 in a metal. Where both functionals give a crystal no moments and a gap of over 0.15 eV, and r²SCAN shows that the coarser mesh displaces its structure, that is corrected in the same way."}, "notes": ["r²SCAN0 began from r²SCAN's result, and ran on a coarser k-mesh. Its energy is corrected to the usual mesh by the change that r²SCAN shows between the two, which in a metal leaves it uncertain by 5 to 20 meV per atom."], "structure": {"cell": {"a": 3.299}, "sites": [["Nb", "2a", 0, 0, 0]], "relaxed_in": "r²SCAN0", "starting_structure": "a measured one from the Crystallography Open Database", "before_relaxation": {"space_group": "Im-3m", "cell": {"a": 3.306}, "sites": [["Nb", "2a", 0, 0, 0]]}}, "values": {"volume_Å3_per_atom": 17.94, "density_g_per_cm3": 8.6, "formation_energy_eV_per_atom": 0.0, "band_gap_eV": 0.0, "magnetic_order": "none"}, "measured": ["Measured at an unlisted temperature: a = 3.300 Å (Wyckoff, Crystal Structures, volume 1, 1963; COD 9008546). The relaxed volume is 0.1% smaller.", "The calculation began from the structure of COD 1539041 (Roberge, Journal of the Less-Common Metals 40, 161, 1975)."], "notes_on_the_results": {"notes": ["Relaxed Nb: space group Im-3m, 1 atom in the primitive cell, 17.94 Å³ per atom, 8.60 g/cm³", "Neighbours: Nb has 14 Nb (8 at 2.86 and 6 at 3.30 Å).", "Formation energy: 0.000 eV per atom, from bcc Nb (space group Im-3m).", "Magnetism: no moments. No lower state with moments came from a search in r²SCAN, or from a start with high spins in r²SCAN0.", "r²SCAN had relaxed the crystal to 18.01 Å³ per atom.", "Band gap (r²SCAN0): none, so it is a metal."]}, "run_times": {"this_calculation": ["r²SCAN single point, 9 runs: from 1 s (1 atom, 8×8×8 k-mesh, spin-polarised) to 11 s (2 atoms, 2,048 k-points, spin-polarised, light settings) on 4 vCPUs, summing to 27 s.", "r²SCAN relaxation, 2 runs (1 atom): 5 s (17×17×17 k-mesh, 5 steps) and 9 s (23×23×23 k-mesh, 4 steps) on 4 vCPUs (AMD EPYC).", "r²SCAN0 single point, 3 runs (1 atom, 14×14×14 k-mesh): from 35 s to 2.6 min (spin-polarised) on 16 vCPUs, summing to 4.5 min.", "r²SCAN0 relaxation (1 atom, 14×14×14 k-mesh, 4 steps): 89 s on 16 vCPUs (AMD EPYC).", "Together these used 99 vCPU-minutes."]}}